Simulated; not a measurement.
{"formula": "NiPd3", "space_group": "Pmm2", "property": "plasma frequency and Fermi velocity", "method": {"name": "r²SCAN", "program": "The DFT code and BoltzTraP2 26.3.1", "known_error": "In our tests on 28 metals, its plasma frequencies missed the measured ones by 13% in the median and were mostly too high, most of all in the magnets Fe and FeSn, at 1.7 and 2.6 times the measured."}, "notes": ["BoltzTraP2 interpolated the bands from 1420 irreducible k-points. The sums over the Fermi surface are at 300 K, without spin–orbit coupling. The plasma frequency is Drude's, unscreened. All electrons are taken to have one mean free path λ, which isn't calculated. Correlations that make electrons heavier are left out.", "These are the figures of the magnetic order that is given, and can change much with that order.", "The remaining notes are on the crystal's structure and ground state.", "r²SCAN can give a metal moments that are too large, or that the real one lacks, and can choose the wrong order."], "structure": {"cell": {"a": 2.723, "b": 4.486, "c": 4.649}, "sites": [["Ni", "1a", 0, 0, 0], ["Pd", "1b", 0, 0.5, 0.3266], ["Pd", "1c", 0.5, 0, 0.4928], ["Pd", "1d", 0.5, 0.5, 0.8326]], "relaxed_in": "r²SCAN", "starting_structure": "a calculated one from the Alexandria database"}, "values": {"plasma_frequency_eV": 5.21, "rms_fermi_velocity_1e5_m_per_s": 3.6, "resistivity_times_mean_free_path_1e-16_ohm_m2": 8.49, "lowest_plasma_frequency_eV": 4.3, "highest_plasma_frequency_eV": 5.98, "resistivity_times_mean_free_path_along_best_axis_1e-16_ohm_m2": 6.63, "resistivity_times_mean_free_path_along_worst_axis_1e-16_ohm_m2": 12.5, "spin_polarisation_of_current_percent": 17}, "ground_state": {"method": "r²SCAN", "program": "dft", "energy_above_hull_meV_per_atom": 76, "magnetic_order": "ferromagnetic"}, "notes_on_the_results": {"notes": ["The plasma frequency is 5.98 eV along a, 5.22 along c and 4.30 along b, with a root mean square of 5.21.", "The resistivity times λ is 6.63 × 10⁻¹⁶ Ω m² along a, 8.18 along c and 12.5 along b, with a harmonic mean of 8.49.", "The mean plasma frequency is 3.98 eV for the majority spin and 3.36 eV for the minority spin, which add in squares. In these sums the two spins have 0.13 and 1.00 states per eV and atom, with root-mean-square velocities of 8.05 and 2.47 × 10⁵ m/s. With one relaxation time, the current's spin polarisation is 17%, in favour of the majority spin.", "The remaining notes are on the crystal's structure and ground state.", "The crystal lies 76 meV per atom above another structure of this formula, one built by analogy with a form of NiPdPt₂, in space group P4/mmm."]}, "run_times": {"this_property": ["r²SCAN single point with band energies, 6 runs (4 atoms, 3,584 k-points, spin-polarised): from 39 s (bands at 549 k-points) to 70 s (bands at 208 k-points) on 16 vCPUs (Intel Xeon), summing to 5.7 min.", "BoltzTraP2, band interpolation and Boltzmann transport, 3 runs (4 atoms): from 26 s (16 bands, 549 irreducible k-points) to 35 s (18 bands, 1,420 irreducible k-points) on 4 vCPUs (AMD EPYC), summing to 93 s.", "Together these used 98 vCPU-minutes."]}}